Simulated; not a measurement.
{"formula": "GdMnO3", "space_group": "Pnma", "property": "magnetic ordering temperature, exchange couplings and magnons", "method": {"name": "r²SCAN+U (U = 1.7 eV on Mn) fit to collinear orders' energies, with a classical Monte Carlo", "program": "The DFT code and UppASD 6.0.2", "known_error": "On oxides and fluorides with a U it was mostly too low, and came within a quarter of the measured ordering temperature for 7 of 9 in our first test but only 1 of 11 in a second, where it gave 0.1 to 2 times the measured one, and it was far too high for a ferromagnetic iodide."}, "notes": ["The couplings are from the energies of collinear orders, with the relaxed crystal held. 25 runs were made, in cells of up to 40 atoms. The k-meshes have 36 to 72 points.", "In a ferrimagnet the Curie–Weiss temperature describes only the susceptibility far above the transition, and says little about the transition itself.", "The Curie–Weiss temperature is much rougher than an ordering temperature, and can have the wrong sign where couplings compete.", "A coupling's neighbours are the number of such pairs that an atom of its first site has, on average.", "With a U the couplings and magnons may still be too strong. Classical spins order too low, which can hide that in the temperature.", "The remaining notes are on the crystal's structure and ground state.", "In our tests on oxides, the gap in r²SCAN with a U missed measured ones by 0.5 eV on average, and was about as often too wide as too narrow.", "r²SCAN+U can choose the wrong magnetic order, or give one to a crystal that really has none."], "caution": "Some of these results are doubtful; see the notes after them.", "structure": {"cell": {"a": 5.855, "b": 7.462, "c": 5.339}, "sites": [["Gd", "4c", 0.079, 0.25, 0.4832], ["Mn", "4a", 0, 0, 0], ["O", "4c", 0.4665, 0.25, 0.6061], ["O", "8d", 0.176, 0.5513, 0.7061]], "relaxed_in": "r²SCAN+U (U = 1.7 eV on Mn)", "starting_structure": "a measured one from the Crystallography Open Database"}, "values": {"curie_temperature_K": 141, "mean_field_temperature_K": 212, "curie_weiss_temperature_K": 1.8, "model_keeps_the_order": true, "magnon_bandwidth_meV": 58, "spin_wave_stiffness_meV_Å2": 94, "exchange_stiffness_pJ_per_m": 1.9, "mean_spins_with_what_they_induce_μB": {"Gd": 7.0, "Mn": 4.0}, "chief_couplings": [{"pair": "Gd–Mn", "distance_Å": 3.09, "neighbours": 2, "spins": "opposed", "J_meV": -3.1}, {"pair": "Gd–Mn", "distance_Å": 3.22, "neighbours": 2, "spins": "opposed", "J_meV": -2.4}, {"pair": "Gd–Mn", "distance_Å": 3.36, "neighbours": 2, "spins": "opposed", "J_meV": -0.6}, {"pair": "Mn–Mn", "distance_Å": 3.73, "neighbours": 2, "spins": "parallel", "J_meV": 2.9}, {"pair": "Mn–Mn", "distance_Å": 3.96, "neighbours": 4, "spins": "parallel", "J_meV": 11.6}, {"pair": "Gd–Gd", "distance_Å": 3.85, "neighbours": 4, "spins": "parallel", "J_meV": -0.7}]}, "measured": ["The measured magnetic order of its Gd atoms is antiferromagnetic, quadrupling the 5.9 Å axis, at 1.6 K, by resonant magnetic x-ray scattering, on a single crystal (Feyerherm et al., arXiv:0902.3911, 2009).", "The measured magnetic order of its Mn atoms is antiferromagnetic, in an A-type pattern, at 10 K (quoted by Kida et al., arXiv:0904.4796, 2009).", "The measured Néel temperature of its Mn atoms is 41.5 K, by heat capacity, on a single crystal (Hemberger et al., arXiv:cond-mat/0311249, 2003).", "A real order can be non-collinear, or repeat over a longer distance than any of the few arrangements that are calculated.", "Measured: Curie-Weiss temperature -34.4 K (orthorhombic perovskite, polycrystal, Curie-Weiss fit of susceptibility)."], "ground_state": {"method": "r²SCAN+U", "program": "dft", "energy_above_hull_meV_per_atom": 0, "magnetic_order": "ferrimagnetic"}, "notes_on_the_results": {"notes": ["They are fitted to E = −Σ J e·e over pairs of unit vectors, so a positive J favours parallel spins. There are 16 couplings, out to 5.9 Å, which take in those of longer bonds. Of the couplings, 9 are too small to tell from none, and taken as none. The fit misses the energies by 0.49 meV per spin, where those energies span 32 meV per spin. So large a misfit could hide weak couplings that matter, so the results are rough.", "All of one atom's couplings add up to: Gd +9.41, Mn +64.2 meV. In such a sum each counts as positive where it favours this order. In the model, parallel spins lie 12 meV per spin above this order, with the structure held.", "In the model this order is stable against every small turn, so no spiral, canting or other order lies lower.", "The magnons are from linear spin-wave theory without anisotropy. Their stiffness is the geometric mean of three principal values that run from 48 to 140 meV Å².", "With the same couplings, quantum spins that all had one S would have mean-field and Curie–Weiss temperatures (S + 1)/S times as large as these classical ones. But the model's moments differ in size, and if the real spins do too, no such factor holds."]}, "run_times": {"this_property": ["r²SCAN+U single point, 2 runs (20 atoms, 72 k-points, spin-polarised): 40 to 46 s each on 4 vCPUs (AMD EPYC).", "r²SCAN+U single point, 23 runs (spin-polarised): from 14 s (20 atoms, 72 k-points) to 74 s (40 atoms, 54 k-points) on 16 vCPUs (AMD EPYC), summing to 13 min.", "UppASD, classical Heisenberg Monte Carlo temperature scan with the model's ground state and spin waves (8 spins and 44 couplings per cell, supercells of some thousands of spins): 22 s on 16 vCPUs (AMD EPYC).", "Together these used 3.8 vCPU-hours."]}}